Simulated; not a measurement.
{"fragment": "AlF2", "formula": "AlF2", "face": "Rh(111)", "about": "Part of a network of reactions for the thermal atomic layer deposition of Rh on itself. The slab was cut from the crystal at rev-vdW-DF2's lattice (a = 3.811 Å), and is 6.6 Å thick, with its lowest 50% of atoms held. In rev-vdW-DF2's tests of this slab with Cl, CO and an adatom, a finer k-mesh than the energies' moved an energy of adsorption by up to 0.01 eV (0.6%), a wider cell (where the site was the same) by 0.04 eV (2.1%), and more held layers by 0.06 eV (3.0%), where the percentages are of those energies' mean size. The clean slab has no moment in rev-vdW-DF2, but r²SCAN+rVV10 has a magnetic state that is 3 meV an atom lower, which isn't used.", "method": "Plane-wave PAW DFT. rev-vdW-DF2 made the structures and vibrations, from starts that learned potentials proposed, and r²SCAN+rVV10, optB88-vdW and RPBE are single points on those structures. optB88-vdW is close kin to rev-vdW-DF2, so their agreement shows little, and RPBE has no dispersion, so it binds large fragments too weakly. A star marks what is adsorbed. Each fragment is alone in its cell on a clean face, where a film that grows is crowded and rough. Energies are electronic, with no zero-point energy unless they say so. The slab is Rh64, with its lowest 32 atoms held, in a cell of 1.01 nm² by 22.5 Å, with a dipole correction. Its k-mesh is 2×2 shifted for structures and 3×3 shifted for energies, which are extrapolated from a Gaussian smearing of 0.2 eV. Each energy had a search for lower electronic states. rev-vdW-DF2's also tested for a magnet, and the other methods have spin only where it found one. Free molecules and solids were relaxed in rev-vdW-DF2 too, in cells and meshes of their own, and each method has one cutoff for them and the slab. Atoms count as bonded within 1.22 times the sum of their covalent radii plus 0.1 Å, and hollows of different stacking aren't told apart. Wavenumbers are with the slab held still, so by the reduced mass the stretch of a bond to one of its atoms is too low, by up to about half where that atom is much the lighter.", "search": "The learned potential PET-MAD relaxed 112 starts, which were made by docking it at random sites. It then tried 64 changes to the lowest. Another learned potential relaxed 144 more starts. DFT relaxed 5 of the proposed structures.", "known_errors": ["Against 9 binding energies of H, O and small molecules on Ru, Rh and Ir, derived from measurements, the mean absolute error was 0.33 eV (29% of the mean size) in rev-vdW-DF2, 0.49 (43%) in r²SCAN+rVV10, 0.33 (29%) in optB88-vdW and 0.29 (25%) in RPBE. In rev-vdW-DF2, all of them were too strong. RPBE's error is mostly that of NH₃ and two alkanes, which it binds too weakly or not at all. In rev-vdW-DF2, 7 differences between them of over 0.2 eV (0.61 on average) were 25% off, and 100% had the right sign. So rev-vdW-DF2 missed our pass mark (0.2 eV and 25%, with differences under 50% off and 85% right in sign). Trends between faces are barely tested. No measured case had a halogen, a precursor or a large ligand, or was on Mo or a compound.", "In all 26 whole reactions that were checked against tabulated enthalpies (of metal halides, carbonyls and RuO₄), all four methods put the way from the gaseous precursor to the film too far uphill, by a mean 1.6 to 1.9 eV a molecule (47% to 57% of the mean size). Their spread doesn't show this error, and how it's shared among the steps is unknown.", "A random 75 early fragments were searched again, about three times as hard and from another seed. In rev-vdW-DF2 that found a state over 0.1 eV lower (3% of a mean formation energy) in 6 of them, by at most 0.8 eV. The larger ones among them had had about 50 to 65 starts on PET-MAD, where later ones have 112."], "formation_energy_eV": {"reaction": "Al(solid) + 2 HF(g) → AlF2* + H2(g)", "rev-vdW-DF2": -4.05, "r²SCAN+rVV10": -4.33, "optB88-vdW": -4.33, "RPBE": -3.43, "range": "0.90 eV, 22% of their mean size (0.28 eV without RPBE)", "signs": "agree"}, "in_rev-vdW-DF2": {"bonded": "Al to 3 Rh", "bonds_to_the_slab_Å": {"Al1–Rh(s)": [2.51, 2.52, 2.85]}, "own_bonds_Å": {"Al1–F2": 1.71, "Al1–F3": 1.66}, "bader_charge_e": 0.56, "bader_charges_e": {"Al1": 2.27, "F2": -0.84, "F3": -0.87}, "work_function_eV": {"clean": 5.43, "with_it": 6.12}, "d_band_centre_of_the_bonded_atoms_when_clean_eV": -1.77, "largest_move_of_a_slab_atom_Å": 0.05, "wavenumbers_cm-1": "52 63 89 101 160 163 293 661 823", "poses_and_their_eV_above_it_on_the_structures_mesh": [["Al to 3 Rh", 0.0], ["Al to 3 Rh", 0.02]], "structure_Å": "Al1 0.00 0.00 2.08; F2 -0.01 1.66 2.50; F3 0.00 -1.02 3.39; Rh(s) -1.39 -0.39 0.02; Rh(s) 1.37 -0.39 0.02; Rh(s) -0.01 1.98 0.04"}, "run_times": ["a search for a fragment's poses with the learned potential PET-MAD (67 atoms): 434 s on 16 vCPUs (Intel Xeon).", "relaxations with a learned potential, and not DFT (67 atoms): 24 s on one shared H100.", "rev-vdW-DF2 relaxation of a slab, 6 runs (64 to 67 atoms): 27 to 488 s each on 16 vCPUs (AMD EPYC, Intel Xeon).", "rev-vdW-DF2 single point on a slab, with a search for lower electronic states, 3 runs (64 to 67 atoms): 21 to 365 s each on 16 vCPUs (AMD EPYC).", "r²SCAN+rVV10 single point on a slab, with a search for lower electronic states, 2 runs (64 to 67 atoms): 103 to 294 s each on 16 vCPUs (AMD EPYC, Intel Xeon).", "optB88-vdW single point on a slab, with a search for lower electronic states, 2 runs (64 to 67 atoms): 43 to 91 s each on 16 vCPUs (AMD EPYC, Intel Xeon).", "RPBE single point on a slab, with a search for lower electronic states, 2 runs (64 to 67 atoms): 26 to 43 s each on 16 vCPUs (AMD EPYC).", "rev-vdW-DF2 force constants of an adsorbate by finite differences in the DFT code (67 atoms): 280 s on 16 vCPUs (Intel Xeon)."]}